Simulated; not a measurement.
{"formula": "La3MnAlS7", "space_group": "P6_3", "property": "spontaneous polarisation and its reversal", "method": {"name": "r²SCAN, by the Berry phase along a path from a relaxed non-polar structure, at 0 K", "program": "The DFT code, with our own scripts for that structure, the path, the branch and the barrier", "known_error": "The error of these figures isn't known, since our tests against measurement counted no such run."}, "notes": ["Of six far references that were found, DFT was given only the two that a learned potential, PET-OMat, chose after relaxing each itself. No value here is the potential's.", "The search can miss a real ferroelectric, as in our tests it did NaNO₂, which reverses by turning its groups.", "The remaining notes are on the crystal's structure and ground state.", "r²SCAN can choose the wrong magnetic order, or give one to a crystal that really has none."], "caution": "Some of these results are doubtful; see the notes after them.", "values": {"spontaneous_polarisation_μC_per_cm2": null, "switching_barrier_upper_bound_meV_per_atom": null, "polar_well_depth_upper_bound_meV_per_atom": null, "ideal_switching_field_upper_bound_MV_per_cm": null}, "structure": {"cell": {"a": 10.261, "c": 6.064}, "sites": [["La", "6c", 0.1377, 0.3749, 0], ["Mn", "2a", 0, 0, 0.2813], ["Al", "2b", "1/3", "2/3", 0.4198], ["S", "2b", "1/3", "2/3", 0.7851], ["S", "6c", 0.0869, 0.2331, 0.5393], ["S", "6c", 0.1033, 0.5843, 0.2739]], "relaxed_in": "r²SCAN", "starting_structure": "a calculated one from the Materials Project"}, "ground_state": {"method": "r²SCAN", "program": "dft", "energy_above_hull_meV_per_atom": 0, "magnetic_order": "antiferromagnetic"}, "notes_on_the_results": {"notes": ["This run failed a check, so its figures are only in these notes, as calculated, and aren't given as values. The route that was found is so long and so high that it says little of the crystal's own polarisation.", "The polarisation came out as 48.7 μC/cm², along +c. The polarisation is the change from the reference, a non-polar structure halfway to the reversed crystal, on the one branch that the Berry phase follows over 11 points of a path from there to the crystal, which are interpolated and not relaxed. It is the charge that this route carries, and one that moves other atoms, or turns whole molecules, can give another size or the opposite sign.", "Relaxed with its symmetry held, the reference has space group P6_3/m, and came out 186 meV per atom above the crystal.", "With its own axes and origin, it has a = 11.266 Å and c = 5.084 Å, with La at 6h (0.3763, 0.1385, 0.25), Mn at 2b (0, 0, 0), Al at 2c (1/3, 2/3, 0.25), S at 2d (2/3, 1/3, 0.25), S at 6h (0.041, 0.8257, 0.25) and S at 6h (0.1251, 0.4823, 0.25).", "From the reference to the crystal, the crystal's sites move along the polarisation by La +0.67, Mn +0.86, Al +0.19, S1 −0.63, S2 +0.91 and S3 −0.70 Å, measured from the mean of the S atoms. The largest shift in any direction is 1.00 Å, of S.", "Barrier to reversal: 186 meV per atom, since the reference is the top of the path. Another route could be easier.", "Ideal switching field: 70.4 MV/cm, from the path's steepest slope of the energy against the polarisation, with the whole crystal turning over at once. Real crystals switch at far lower fields, by moving the walls between domains, if they don't break down first.", "The path has a gap at every point that was calculated, and the reference's is 1.88 eV.", "Another reference, in space group P-1, lies 205 meV per atom above the crystal. Its unrelaxed path's barrier is 205 meV per atom. By that route the polarisation would be 21.6 μC/cm² along −c, since other atoms end in other places, and so more or less charge is carried across the crystal.", "The search found only far references, which take a large shear, or a shift of over 1.2 Å for some atom or 0.56 Å as a root mean square. A real crystal may well not switch by so long a route.", "The remaining notes are on the crystal's structure and ground state.", "Without a U, the gap in r²SCAN of a compound with moments on an open d shell can be several times too narrow."]}, "run_times": {"this_property": ["The learned potential PET-OMat, screening of polarisation-switching paths (24 atoms, 6 paths): 29 s on 4 vCPUs (Intel Xeon).", "r²SCAN relaxation, 4 runs (24 atoms, spin-polarised): from 13 s (20 k-points, 2 steps) to 66 s (24 k-points, 12 steps) on 16 vCPUs (AMD EPYC), summing to 2.2 min.", "r²SCAN single point, 2 runs (24 atoms, spin-polarised): 22 s (128 k-points) and 41 s (80 k-points) on 16 vCPUs (AMD EPYC).", "r²SCAN single point with band energies, 5 runs (24 atoms, spin-polarised): from 24 s (128 k-points, bands at 15 k-points) to 58 s (80 k-points, bands at 53 k-points) on 16 vCPUs (AMD EPYC), summing to 3.5 min.", "r²SCAN single point with Berry-phase polarisation, 21 runs (24 atoms, spin-polarised): from 77 s (45 k-points) to 3.7 min (36 k-points) on 16 vCPUs (AMD EPYC), summing to 50 min.", "Together these used 15 vCPU-hours."]}}